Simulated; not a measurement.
{"formula": "LaCu3Ni4O12", "space_group": "Im-3", "property": "plasma frequency and Fermi velocity", "method": {"name": "r²SCAN+U (U = 3 eV on Cu and 2.4 eV on Ni)", "program": "The DFT code and BoltzTraP2 26.3.1", "known_error": "In our tests on 28 metals, its plasma frequencies missed the measured ones by 13% in the median and were mostly too high, most of all in the magnets Fe and FeSn, at 1.7 and 2.6 times the measured."}, "notes": ["BoltzTraP2 interpolated the bands from 159 irreducible k-points. The sums over the Fermi surface are at 300 K, without spin–orbit coupling. The plasma frequency is Drude's, unscreened. All electrons are taken to have one mean free path λ, which isn't calculated. Correlations that make electrons heavier are left out.", "These figures depend on the U, and this method can leave a real Mott insulator metallic.", "These are the figures of the magnetic order that is given, and can change much with that order.", "The remaining notes are on the crystal's structure and ground state.", "r²SCAN+U can choose the wrong magnetic order, or give one to a crystal that really has none."], "caution": "The crystal's structure or ground state is in some doubt; see the notes after the results.", "structure": {"cell": {"a": 7.254}, "sites": [["La", "2a", 0, 0, 0], ["Cu", "6b", 0, 0.5, 0.5], ["Ni", "8c", 0.25, 0.25, 0.25], ["O", "24g", 0, 0.1744, 0.3119]], "relaxed_in": "r²SCAN+U (U = 3 eV on Cu and 2.4 eV on Ni)", "starting_structure": "a calculated one from the Alexandria database"}, "values": {"plasma_frequency_eV": 2.45, "rms_fermi_velocity_1e5_m_per_s": 3.52, "resistivity_times_mean_free_path_1e-16_ohm_m2": 32.3, "spin_polarisation_of_current_percent": 100}, "ground_state": {"method": "r²SCAN+U", "program": "dft", "energy_above_hull_meV_per_atom": 25, "magnetic_order": "ferromagnetic"}, "notes_on_the_results": {"notes": ["The mean plasma frequency is 2.45 eV for the majority spin and 0.00 eV for the minority spin, which add in squares. In these sums the two spins have 0.18 and 0.00 states per eV and atom. With one relaxation time, the current's spin polarisation is 100%, in favour of the majority spin.", "The remaining notes are on the crystal's structure and ground state.", "The Ni ions lie on a symmetry axis and, by a rough count from the net moment, may have their d level partly filled, and no run started from a Jahn–Teller distortion that alternates from ion to ion. So r²SCAN+U could have missed a gap that needs such a distortion, or an order of the orbitals or charges.", "The crystal comes out as a metal with its U, which suits insulators: a U favours moments, and an order of charges or orbitals that would open a gap can be missed."]}, "run_times": {"this_property": ["r²SCAN+U single point with band energies, 5 runs (20 atoms, 8×8×8 k-mesh, spin-polarised): from 18 s (bands at 35 k-points) to 58 s (bands at 320 k-points) on 16 vCPUs (AMD EPYC), summing to 3.0 min.", "BoltzTraP2, band interpolation and Boltzmann transport, 3 runs (20 atoms, 8 bands): from 4 s (35 irreducible k-points) to 5 s (159 irreducible k-points) on 4 vCPUs (AMD EPYC), summing to 13 s.", "Together these used 50 vCPU-minutes."]}}